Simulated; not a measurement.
{"formula": "HfZr3O8", "space_group": "I-42m", "property": "vacancy", "of": {"defect": "O vacancy", "site": ["O", "8i", 0.2501, 0.2501, 0.8487], "charge": 0}, "method": {"name": "r²SCAN supercell, relaxed in a fixed cell", "program": "dft", "known_error": "In 25 pure metals the vacancy's energy was 0.3 eV from the measured one on average and up to 1.1 eV off, and O's in twelve oxides 0.8 eV and up to 1.9; no alloy or metallic compound was checked, and of magnetic compounds only two oxides, whose O vacancies were 0.3 and 0.9 eV too high."}, "notes": ["It is in a supercell of 96 atoms that repeats every 10.2 Å.", "In the compound the chemical potential of O is at most its element's, and wherever it is lower, the vacancy costs less by as much.", "Only the neutral defect was calculated, though in a crystal with a gap a charged one may cost less.", "An element's sites are numbered in the order in which the structure lists them.", "The values leave out spin–orbit coupling.", "The remaining notes are on the crystal's structure and ground state.", "The gap in r²SCAN is typically 20 to 30% too narrow, by our tests."], "values": {"formation_energy_with_its_atom_put_in_its_element_eV": 6.21, "the_same_with_no_atom_moved_eV": 6.44, "element_as": "O₂ molecules", "change_of_net_moment_muB": 0.0}, "structure": {"cell": {"a": 5.084, "c": 10.444}, "sites": [["Hf", "2a", 0, 0, 0], ["Zr", "2b", 0, 0, 0.5], ["Zr", "4d", 0, 0.5, 0.25], ["O", "8i", 0.2487, 0.2487, 0.098], ["O", "8i", 0.2501, 0.2501, 0.8487]], "relaxed_in": "r²SCAN", "starting_structure": "an ordered model of a disordered alloy, made by putting other elements into a structure from the Materials Project or the Crystallography Open Database and relaxing it with the learned potential PET-OMat"}, "ground_state": {"method": "r²SCAN", "program": "dft", "energy_above_hull_meV_per_atom": 32, "magnetic_order": "none"}, "notes_on_the_results": {"notes": ["Of the sites that DFT relaxed, the cheapest is O2.", "Relaxing moves the nearest atoms: 3 Zr by between 0.09 Å inwards and 0.03 Å outwards; 1 Hf by 0.08 Å outwards.", "The crystal's gap in r²SCAN is 4.72 eV, and the vacancy leaves 2.0 electrons in it, about 3.0 eV above the valence band.", "A learned potential (PET-OMat) gave DFT its first guesses, and found no other low minimum by pushing the atoms around this vacancy. Also relaxed: O1, 0.11 eV higher (its largest move is Hf's 0.11 Å and its highest filled level lies about 3.0 eV above the valence band)."]}, "run_times": {"this_property": ["The learned potential PET-OMat, relaxations of a supercell with a vacancy (95 atoms, 2 defect positions): 2.2 min on 16 vCPUs (AMD EPYC).", "r²SCAN relaxation in a fixed cell, 3 runs (9 k-points): from 46 s (96 atoms, 5 steps) to 95 s (95 atoms, 9 steps) on 16 vCPUs (AMD EPYC), summing to 3.6 min.", "r²SCAN single point, 8 runs (95 atoms): from 32 s (9 k-points) to 68 s (16 k-points) on 16 vCPUs, summing to 7.0 min.", "r²SCAN single point, 2 runs (12 atoms): 7 s (72 k-points) and 9 s (128 k-points) on 4 vCPUs (AMD EPYC).", "Together these used 3.5 vCPU-hours.", "Its runs, timed or not, include those on the perfect crystal, but not any shared ones behind its element's energy."]}}